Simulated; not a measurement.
{"formula": "FeCrO4F", "space_group": "C2/c", "property": "electronic permittivity and Born charges", "method": {"name": "HSE06 perturbation theory, with the ions held, on the structure from r²SCAN+U (U = 2.5 eV on Fe and 1 eV on Cr), in its magnetic order and averaged over that order's domains", "program": "dft", "known_error": "In our tests of HSE06 on 15 magnetic insulators, beside four in which it gave no value or didn't finish, the electronic permittivity was typically 6% from the measured one, and no crystal's mean error was much over 10%, except in two compounds of Eu, whose values were 20 and 51% too high."}, "notes": ["The indices and the reflectance, at normal incidence, hold well below the gap and above the vibrations, and the polarisability is by Clausius and Mossotti's relation. A single permittivity is a mean over directions, and the single index and the reflectance follow from the mean electronic permittivity. The principal indices are listed lowest first, and the birefringence is their spread.", "Tensors have x along a and y in the plane of a and b, and a Born tensor is that of the atom at its site's listed position, with a row for each direction of the field. An element's sites are numbered in the structure's order.", "The structure's stability wasn't tested in HSE06.", "The remaining notes are on the crystal's structure and ground state.", "In our tests on oxides, the gap in r²SCAN with a U missed measured ones by 0.5 eV on average, and was about as often too wide as too narrow.", "r²SCAN+U can choose the wrong magnetic order, or give one to a crystal that really has none."], "values": {"electronic_permittivity": 4.14, "refractive_index": 2.04, "principal_refractive_indices": [1.923, 2.001, 2.175], "birefringence": 0.252, "reflectance_below_the_gap": 0.116, "electronic_polarisability_Å3_per_formula_unit": 11.3, "electronic_permittivity_tensor": [[4.48, 0, 0.45], [0, 4.0, 0], [0.45, 0, 3.96]], "born_charges_e": [{"site": "Fe", "mean": 4.83, "tensor": [[5.48, -0.77, 0.75], [-1.98, 4.36, -0.5], [0.51, 1.64, 4.66]]}, {"site": "Cr", "mean": 4.28, "tensor": [[4.46, 0, 0.25], [0, 4.17, 0], [0.56, 0, 4.19]]}, {"site": "O1", "mean": -1.77, "tensor": [[-0.93, -0.89, 0.66], [-0.81, -2.48, 1.25], [0.65, 1.68, -1.9]]}, {"site": "O2", "mean": -2.06, "tensor": [[-3.35, 1.3, -1.5], [1.67, -1.35, 0.83], [-1.53, 0.53, -1.47]]}, {"site": "F", "mean": -1.46, "tensor": [[-1.38, 0, 0.68], [0, -0.86, 0], [0.7, 0, -2.13]]}]}, "structure": {"cell": {"a": 7.65, "b": 7.434, "c": 7.507, "beta": 119.99}, "sites": [["Fe", "4a", 0, 0, 0], ["Cr", "4e", 0, 0.3853, 0.25], ["O", "8f", 0.0124, 0.2562, 0.4327], ["O", "8f", 0.2019, 0.4875, 0.8434], ["F", "4e", 0, 0.9299, 0.25]], "relaxed_in": "r²SCAN+U (U = 2.5 eV on Fe and 1 eV on Cr)", "starting_structure": "a calculated one from the Open Quantum Materials Database"}, "ground_state": {"method": "r²SCAN+U", "program": "dft", "energy_above_hull_meV_per_atom": 0, "magnetic_order": "antiferromagnetic"}, "notes_on_the_results": {"notes": ["The remaining notes are on the crystal's structure and ground state.", "The crystal's relaxation began in space group P-1 with 14 atoms in the primitive cell, and ended within 0.03 Å of the higher symmetry of space group C2/c."]}, "run_times": {"this_property": ["HSE06 single point (28 atoms, 18 k-points, spin-polarised): 61 s on 16 vCPUs (Intel Xeon).", "HSE06 DFPT permittivity and Born charges with their ground state (28 atoms, 18 k-points, further k-points of its own for the field's response, spin-polarised): 17 min on 32 vCPUs (Intel Xeon).", "Together these used 9.2 vCPU-hours."]}}